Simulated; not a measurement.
{"series": "Ions by the loss of Cl from RuCl(CO)ₙ, in the gas", "what_changes": "the number of CO ligands, n", "about": "These values are gathered from the members' own records, and the series may have further members that aren't given here. A pair of members is compared in the methods that have both. The methods disagree on it if two put it in opposite orders, each by more than any stated margin, and it's otherwise too close to tell if one is within that margin. Signs are counted likewise. A percentage is null where the mean size is within the margin. Agreement between methods doesn't show that they're right.", "quantities": [{"quantity": "the threshold at 0 K of dissociative attachment, with the electron on what is lost, in eV", "methods_and_checks": ["A threshold is the least energy that an electron has to bring for the parts at rest, with no barrier or resonance calculated, and a negative one means that the step gives out energy. Single points in PySCF, in a triple-zeta basis with diffuse functions (quadruple zeta for CCSD(T)), on ωB97X-D3(BJ) structures, with a shared spin–orbit shift and, unless the value is vertical, zero-point energy. A member may never have been made. Each ion has the lowest form that any start reached. Other isomers weren't searched for, and may lie lower. Thresholds of attachment aren't checked against measurements."], "members": [{"member": "e⁻ + RuCl → Ru + Cl⁻", "note": "The spin–orbit shift, which is only rough for a transition metal's ions, is 0.16 eV for this value. One determinant may give only part of the spin–orbit lowering of the free Ru, so thresholds that produce it may be too high.", "ωB97M-V": 0.36, "PBE0-D3(BJ)": 0.17, "r²SCAN-D4": 0.19, "B2GP-PLYP-D3(BJ)": 0.16, "CCSD(T)": 0.12}, {"member": "e⁻ + RuCl(CO) → Ru(CO) + Cl⁻", "note": "The doublet of RuCl(CO) lies too close to its quartet to be sure of its spin.", "ωB97M-V": -0.01, "PBE0-D3(BJ)": 0.07, "r²SCAN-D4": 0.04, "B2GP-PLYP-D3(BJ)": -0.06, "CCSD(T)": 0.11}, {"member": "e⁻ + RuCl(CO)3 → Ru(CO)3 + Cl⁻", "ωB97M-V": 0.08, "PBE0-D3(BJ)": -0.01, "r²SCAN-D4": -0.08, "B2GP-PLYP-D3(BJ)": -0.27, "CCSD(T)": -0.1}, {"member": "e⁻ + RuCl(CO)4 → Ru(CO)4 + Cl⁻", "ωB97M-V": -0.64, "PBE0-D3(BJ)": -0.68, "r²SCAN-D4": -0.68, "B2GP-PLYP-D3(BJ)": -0.91}], "agreement": {"margin": 0.05, "all methods": {"on_each_member's_sign": {"agree": 2, "disagree": 2}, "on_each_pair's_order": {"agree": 4, "disagree": 1, "too_close_to_tell": 1}}, "PBE0-D3(BJ) against ωB97M-V": {"on_each_member's_sign": {"agree": 2, "disagree": 0, "too_close_to_tell": 2}, "on_each_pair's_order": {"agree": 5, "disagree": 1}, "mean_difference": -0.06, "mean_absolute_difference_as_percent_of_the_mean_size": 36.7, "mean_absolute_difference_in_changes_between_members_as_percent_of_their_mean_size": 27.8}, "r²SCAN-D4 against ωB97M-V": {"on_each_member's_sign": {"agree": 2, "disagree": 1, "too_close_to_tell": 1}, "on_each_pair's_order": {"agree": 5, "disagree": 1}, "mean_difference": -0.08, "mean_absolute_difference_as_percent_of_the_mean_size": 38.5, "mean_absolute_difference_in_changes_between_members_as_percent_of_their_mean_size": 25.2}, "B2GP-PLYP-D3(BJ) against ωB97M-V": {"on_each_member's_sign": {"agree": 2, "disagree": 1, "too_close_to_tell": 1}, "on_each_pair's_order": {"agree": 5, "disagree": 1}, "mean_difference": -0.217, "mean_absolute_difference_as_percent_of_the_mean_size": 79.8, "mean_absolute_difference_in_changes_between_members_as_percent_of_their_mean_size": 31.4}, "CCSD(T) against ωB97M-V": {"on_each_member's_sign": {"agree": 1, "disagree": 1, "too_close_to_tell": 1}, "on_each_pair's_order": {"agree": 1, "disagree": 1, "too_close_to_tell": 1}, "mean_difference": -0.1, "mean_absolute_difference_as_percent_of_the_mean_size": 120.0, "mean_absolute_difference_in_changes_between_members_as_percent_of_their_mean_size": 97.3}}}, {"quantity": "the threshold at 0 K of dissociative ionisation, in eV", "methods_and_checks": ["A threshold is the least energy that an electron has to bring for the parts at rest, with no barrier or resonance calculated, and a negative one means that the step gives out energy. Single points in PySCF, in a triple-zeta basis with diffuse functions (quadruple zeta for CCSD(T)), on ωB97X-D3(BJ) structures, with a shared spin–orbit shift and, unless the value is vertical, zero-point energy. A member may never have been made. Each ion has the lowest form that any start reached. Other isomers weren't searched for, and may lie lower. The check that follows covers only the members that are marked as within it. On 16 measured thresholds of dissociative ionisation (of halomethanes, three hydrides and three carbonyls), ωB97M-V is off by a mean of 0.25 eV (2.1%), which passes the limit of 3% that was set beforehand, as do its trends."], "members": [{"member": "e⁻ + RuCl → Ru⁺ + Cl + 2 e⁻", "note": "One determinant may give only part of the spin–orbit lowering of the free Ru⁺, so thresholds that produce it may be too high.", "ωB97M-V": 10.82, "PBE0-D3(BJ)": 11.0, "r²SCAN-D4": 11.27, "B2GP-PLYP-D3(BJ)": 10.82, "CCSD(T)": 10.85}, {"member": "e⁻ + RuCl(CO) → Ru(CO)⁺ + Cl + 2 e⁻", "note": "The doublet of RuCl(CO) lies too close to its quartet to be sure of its spin.", "ωB97M-V": 10.97, "PBE0-D3(BJ)": 11.18, "r²SCAN-D4": 11.41, "B2GP-PLYP-D3(BJ)": 11.14, "CCSD(T)": 11.16}, {"member": "e⁻ + RuCl(CO)3 → Ru(CO)3⁺ + Cl + 2 e⁻", "ωB97M-V": 10.83, "PBE0-D3(BJ)": 10.98, "r²SCAN-D4": 11.18, "B2GP-PLYP-D3(BJ)": 11.03, "CCSD(T)": 10.96}, {"member": "e⁻ + RuCl(CO)4 → Ru(CO)4⁺ + Cl + 2 e⁻", "ωB97M-V": 10.08, "PBE0-D3(BJ)": 10.31, "r²SCAN-D4": 10.6, "B2GP-PLYP-D3(BJ)": 10.39}], "agreement": {"margin": 0.05, "all methods": {"on_each_member's_sign": {"agree": 4, "disagree": 0}, "on_each_pair's_order": {"agree": 5, "disagree": 1}}, "PBE0-D3(BJ) against ωB97M-V": {"on_each_member's_sign": {"agree": 4, "disagree": 0}, "on_each_pair's_order": {"agree": 5, "disagree": 0, "too_close_to_tell": 1}, "mean_difference": 0.192, "mean_absolute_difference_as_percent_of_the_mean_size": 1.8, "mean_absolute_difference_in_changes_between_members_as_percent_of_their_mean_size": 10.1}, "r²SCAN-D4 against ωB97M-V": {"on_each_member's_sign": {"agree": 4, "disagree": 0}, "on_each_pair's_order": {"agree": 5, "disagree": 0, "too_close_to_tell": 1}, "mean_difference": 0.44, "mean_absolute_difference_as_percent_of_the_mean_size": 4.1, "mean_absolute_difference_in_changes_between_members_as_percent_of_their_mean_size": 19.4}, "B2GP-PLYP-D3(BJ) against ωB97M-V": {"on_each_member's_sign": {"agree": 4, "disagree": 0}, "on_each_pair's_order": {"agree": 5, "disagree": 0, "too_close_to_tell": 1}, "mean_difference": 0.17, "mean_absolute_difference_as_percent_of_the_mean_size": 1.6, "mean_absolute_difference_in_changes_between_members_as_percent_of_their_mean_size": 35.8}, "CCSD(T) against ωB97M-V": {"on_each_member's_sign": {"agree": 3, "disagree": 0}, "on_each_pair's_order": {"agree": 2, "disagree": 0, "too_close_to_tell": 1}, "mean_difference": 0.117, "mean_absolute_difference_as_percent_of_the_mean_size": 1.1, "mean_absolute_difference_in_changes_between_members_as_percent_of_their_mean_size": 106.7}}}, {"quantity": "the threshold at 0 K of dissociative attachment, with the electron on what remains, in eV", "methods_and_checks": ["A threshold is the least energy that an electron has to bring for the parts at rest, with no barrier or resonance calculated, and a negative one means that the step gives out energy. Single points in PySCF, in a triple-zeta basis with diffuse functions (quadruple zeta for CCSD(T)), on ωB97X-D3(BJ) structures, with a shared spin–orbit shift and, unless the value is vertical, zero-point energy. A member may never have been made. Each ion has the lowest form that any start reached. Other isomers weren't searched for, and may lie lower. Thresholds of attachment aren't checked against measurements."], "members": [{"member": "e⁻ + RuCl → Ru⁻ + Cl", "note": "ωB97M-V is 0.39 eV from CCSD(T) for this value, so the main value is unsure. The spin–orbit shift, which is only rough for a transition metal's ions, is 0.11 eV for this value. Its own record has more doubts.", "ωB97M-V": 3.0, "PBE0-D3(BJ)": 2.92, "r²SCAN-D4": 2.92, "B2GP-PLYP-D3(BJ)": 2.81, "CCSD(T)": 2.61}, {"member": "e⁻ + RuCl(CO) → Ru(CO)⁻ + Cl", "note": "ωB97M-V is 0.36 eV from CCSD(T) for this value, so the main value is unsure. The doublet of RuCl(CO) lies too close to its quartet to be sure of its spin. Its own record has more doubts.", "ωB97M-V": 2.66, "PBE0-D3(BJ)": 2.56, "r²SCAN-D4": 2.41, "B2GP-PLYP-D3(BJ)": 2.38, "CCSD(T)": 2.3}, {"member": "e⁻ + RuCl(CO)3 → Ru(CO)3⁻ + Cl", "note": "ωB97M-V is 0.45 eV from CCSD(T) for this value, so the main value is unsure.", "ωB97M-V": 2.09, "PBE0-D3(BJ)": 1.7, "r²SCAN-D4": 1.49, "B2GP-PLYP-D3(BJ)": 1.25, "CCSD(T)": 1.64}, {"member": "e⁻ + RuCl(CO)4 → Ru(CO)4⁻ + Cl", "note": "ωB97M-V lies 0.34 eV outside the other functionals' range for this value, so the main value is unsure. In smaller compounds of transition metals where it did so, CCSD(T) usually lay towards the others.", "ωB97M-V": 1.25, "PBE0-D3(BJ)": 0.91, "r²SCAN-D4": 0.76, "B2GP-PLYP-D3(BJ)": 0.64}], "agreement": {"margin": 0.05, "all methods": {"on_each_member's_sign": {"agree": 4, "disagree": 0}, "on_each_pair's_order": {"agree": 6, "disagree": 0}}, "PBE0-D3(BJ) against ωB97M-V": {"on_each_member's_sign": {"agree": 4, "disagree": 0}, "on_each_pair's_order": {"agree": 6, "disagree": 0}, "mean_difference": -0.228, "mean_absolute_difference_as_percent_of_the_mean_size": 10.1, "mean_absolute_difference_in_changes_between_members_as_percent_of_their_mean_size": 20.1}, "r²SCAN-D4 against ωB97M-V": {"on_each_member's_sign": {"agree": 4, "disagree": 0}, "on_each_pair's_order": {"agree": 6, "disagree": 0}, "mean_difference": -0.355, "mean_absolute_difference_as_percent_of_the_mean_size": 15.8, "mean_absolute_difference_in_changes_between_members_as_percent_of_their_mean_size": 30.9}, "B2GP-PLYP-D3(BJ) against ωB97M-V": {"on_each_member's_sign": {"agree": 4, "disagree": 0}, "on_each_pair's_order": {"agree": 6, "disagree": 0}, "mean_difference": -0.48, "mean_absolute_difference_as_percent_of_the_mean_size": 21.3, "mean_absolute_difference_in_changes_between_members_as_percent_of_their_mean_size": 39.2}, "CCSD(T) against ωB97M-V": {"on_each_member's_sign": {"agree": 3, "disagree": 0}, "on_each_pair's_order": {"agree": 3, "disagree": 0}, "mean_difference": -0.4, "mean_absolute_difference_as_percent_of_the_mean_size": 15.5, "mean_absolute_difference_in_changes_between_members_as_percent_of_their_mean_size": 9.9}}}]}